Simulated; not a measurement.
{"formula": "Mg2Ag4In", "space_group": "P1", "property": "relaxed structure and formation energy", "method": {"name": "r²SCAN", "program": "dft", "known_error": "On alloys and other crystals with few anions or none in our tests, it missed measured formation enthalpies by 0.05 eV per atom and volumes by 1.5% on average. Its competing phases and elements may have used any of our builds. Put on one zero, their energies agreed within 0.13 meV per atom in nine of ten, but about one magnetic run in fifty ended in another state."}, "notes": ["The hull is built from a list of measured and predicted phases of these elements, in the same method. Most of those were relaxed by a learned potential and then loosely by DFT, which in a few left the potential's cell as it was.", "In our tests the cohesive energies of 22 transition metals missed by 0.4 eV per atom on average, and a compound carries its elements' errors in proportion.", "The states at the Fermi level are averaged over about 0.1 eV.", "A label such as Mg1 counts that element's sites, in the structure's order.", "The formation energy is relative to hcp Mg, fcc Ag and tetragonal In.", "Our list of phases has no other structure of this formula, so none was compared."], "values": {"formation_energy_eV_per_atom": -0.081, "energy_above_hull_meV_per_atom": 78, "cohesive_energy_eV_per_atom": 2.55, "band_gap_eV": 0.0, "states_at_fermi_level_per_eV_per_atom": 0.29, "unenhanced_sommerfeld_coefficient_mJ_per_K2_per_mol_of_atoms": 0.69, "density_g_per_cm3": 7.21, "volume_Å3_per_atom": 19.57, "magnetic_order": "none", "dimensions_of_bonding": 3, "is_polar": true, "nearest_neighbours_Å": {"Mg–Ag": 2.72, "Ag–Ag": 2.78, "Ag–In": 2.78}, "neighbours": {"Mg1": "7 Ag at 2.74 to 3.39 Å, 2 In at 2.98 and 3.11 Å and 2 Mg at 3.18 and 3.27 Å", "Mg2": "8 Ag at 2.73 to 3.19 Å, 2 In at 3.04 and 3.33 Å and 1 Mg at 3.47 Å", "Mg3": "7 Ag (6 at 2.72 to 2.98 and 1 at 3.52 Å), 2 In at 2.94 and 3.11 Å and 2 Mg at 3.18 and 3.39 Å", "Mg4": "7 Ag at 2.78 to 3.33 Å, 2 In at 3.06 and 3.10 Å and 3 Mg (1 at 3.27, 1 at 3.39 and 1 at 3.47 Å)", "Ag1": "4 Mg at 2.74 to 2.98 Å, 6 Ag at 2.82 to 2.99 Å and 1 In at 3.05 Å", "Ag2": "3 Mg (1 at 2.73, 1 at 2.79 and 1 at 2.93 Å), 6 Ag at 2.82 to 3.08 Å and 2 In at 2.89 and 2.90 Å", "Ag3": "2 In at 2.78 and 2.85 Å, 5 Ag at 2.91 to 3.08 Å and 4 Mg at 2.92 to 3.12 Å", "Ag4": "7 Ag at 2.78 to 3.05 Å, 2 Mg at 2.80 and 2.83 Å and 2 In at 2.88 and 2.98 Å", "Ag5": "4 Mg (1 at 2.78, 2 at 2.94 and 1 at 3.19 Å), 5 Ag at 2.86 to 2.96 Å and 2 In at 2.92 and 3.06 Å", "Ag6": "5 Ag at 2.78 to 2.95 Å, 2 In at 2.85 and 3.00 Å and 4 Mg at 2.99 to 3.52 Å", "Ag7": "4 Mg at 2.79 to 3.19 Å, 5 Ag at 2.85 to 3.08 Å and 2 In at 2.95 and 3.01 Å", "Ag8": "4 Mg at 2.72 to 3.05 Å, 2 In at 2.84 and 2.88 Å and 5 Ag at 2.87 to 3.05 Å", "In1": "7 Ag at 2.84 to 3.06 Å and 4 Mg at 2.94 to 3.06 Å", "In2": "8 Ag at 2.78 to 3.05 Å and 4 Mg (1 at 3.10, 2 at 3.11 and 1 at 3.33 Å)"}, "lowest_mixture_of_other_formulas": [{"formula": "Mg3Ag7In2", "space_group": "I4/mmm", "share_of_atoms": 0.753, "formation_energy_eV_per_atom": -0.15, "structure_is_from": "Alexandria"}, {"formula": "Mg5Ag6In", "space_group": "Immm", "share_of_atoms": 0.209, "formation_energy_eV_per_atom": -0.198, "structure_is_from": "Alexandria"}, {"formula": "Mg3Ag8", "space_group": "C2/m", "share_of_atoms": 0.038, "formation_energy_eV_per_atom": -0.133, "structure_is_from": "Alexandria"}], "energy_above_that_mixture_meV_per_atom": 78}, "structure": {"cell": {"a": 7.098, "b": 7.139, "c": 7.165, "alpha": 105.61, "beta": 102.92, "gamma": 119.89}, "sites": [["Mg", "1a", 0, 0, 0], ["Mg", "1a", 0.0752, 0.6147, 0.5871], ["Mg", "1a", 0.3888, 0.4654, 0.9749], ["Mg", "1a", 0.5768, 0.7093, 0.5138], ["Ag", "1a", 0.0725, 0.4311, 0.1962], ["Ag", "1a", 0.2083, 0.7576, 0.0168], ["Ag", "1a", 0.2094, 0.2564, 0.4991], ["Ag", "1a", 0.3758, 0.9547, 0.4666], ["Ag", "1a", 0.517, 0.2908, 0.2733], ["Ag", "1a", 0.5579, 0.0734, 0.9007], ["Ag", "1a", 0.8713, 0.7012, 0.2381], ["Ag", "1a", 0.9107, 0.2184, 0.7319], ["In", "1a", 0.6949, 0.4632, 0.7586], ["In", "1a", 0.7188, 0.0199, 0.2711]], "relaxed_in": "r²SCAN", "before_relaxation": {"source": "a calculated one from the Alexandria database", "space_group": "P1", "cell": {"a": 7.15, "b": 7.166, "c": 7.225, "alpha": 107.61, "beta": 101.6, "gamma": 118.92}, "sites": [["Mg", "1a", 0, 0, 0], ["Mg", "1a", 0.0644, 0.6305, 0.5911], ["Mg", "1a", 0.3815, 0.4581, 0.9794], ["Mg", "1a", 0.5657, 0.7131, 0.5232], ["Ag", "1a", 0.0675, 0.4327, 0.2003], ["Ag", "1a", 0.2034, 0.7542, 0.0167], ["Ag", "1a", 0.2047, 0.2668, 0.5041], ["Ag", "1a", 0.3656, 0.9578, 0.4682], ["Ag", "1a", 0.5075, 0.2927, 0.274], ["Ag", "1a", 0.5538, 0.0648, 0.8984], ["Ag", "1a", 0.8623, 0.7046, 0.2453], ["Ag", "1a", 0.9098, 0.2167, 0.7345], ["In", "1a", 0.6888, 0.4637, 0.7622], ["In", "1a", 0.7123, 0.0225, 0.2722]]}}, "notes_on_the_results": {"notes": ["DFT reaches this structure both by itself and after a learned potential has taken the relaxation's first steps. No distortion of lower symmetry was looked for, except any that an order of spins or orbitals brings, so the crystal may be unstable against one.", "No lower state came from starting with parallel spins."]}, "run_times": {"relaxation_and_ground_state": ["The learned potential PET-MAD, first guess at the structure, which DFT may not use (14 atoms): 11 s on 4 vCPUs (AMD EPYC).", "r²SCAN single point, 6 runs (14 atoms): from 17 s (5×5×5 k-mesh, light settings) to 58 s (7×7×7 k-mesh) on 16 vCPUs (Intel Xeon), summing to 3.5 min.", "r²SCAN relaxation, 4 runs (14 atoms): from 38 s (180 k-points, 6 steps) to 2.9 min (7×7×7 k-mesh, 6 steps) on 16 vCPUs, summing to 5.1 min.", "r²SCAN single point with band energies (14 atoms, 6×6×6 k-mesh, bands at 454 k-points): 45 s on 16 vCPUs (AMD EPYC).", "Together these used 2.5 vCPU-hours."]}}